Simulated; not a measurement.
{"formula": "Au3InSb", "space_group": "Cmcm", "property": "Bader charges", "method": {"name": "r²SCAN, with Bader's analysis of the density", "program": "our DFT code", "known_error": "In our tests on over 100 crystals, our DFT code's and VASP's mean charges of an element differed by 0.01 e in the median, and by about 0.3 e at most, in perchlorates, where our DFT code's match a calculation with all the electrons."}, "notes": ["Sites are numbered by element in the order of the structure's list, and are given only where an element's atoms differ by 0.05 e or more.", "A Bader charge is not an oxidation state: in a salt it's usually smaller, and in an alloy it also counts how the atoms share the space.", "Our own script averages the atoms' charges, and gives any maximum of the density on a bond between two like atoms of a non-metal or metalloid to those atoms.", "Electrons between the atoms, as in an electride, count as an atom's unless the density has a maximum there.", "The values leave out spin–orbit coupling."], "values": {"mean_charges_e": {"Au": -0.47, "In": 0.84, "Sb": 0.56}, "charges_of_unlike_sites_e": {"Au1": -0.35, "Au2": -0.53}, "mean_basin_volumes_Å3": {"Au": 24.9, "In": 19.2, "Sb": 24.9}}, "structure": {"cell": {"a": 4.26, "b": 15.475, "c": 7.203}, "sites": [["Au", "4c", 0, 0.0467, 0.25], ["Au", "8f", 0, 0.3478, 0.5607], ["In", "4c", 0, 0.2378, 0.25], ["Sb", "4c", 0, 0.4422, 0.25]], "relaxed_in": "r²SCAN", "starting_structure": "a calculated one from the Alexandria database"}, "ground_state": {"method": "r²SCAN", "program": "our DFT code", "energy_above_hull_meV_per_atom": 40, "magnetic_order": "none"}, "run_times": {"this_property": ["Our DFT code, r²SCAN single point with Bader charges (10 atoms, 384 k-points): 69 s on 4 vCPUs (Intel Xeon)."]}}